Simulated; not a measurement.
{"formula": "Pb3SnTe4", "space_group": "Pmn2_1", "property": "band gap", "method": {"name": "HSE06, without phonons or spin–orbit coupling, but for the values that name the coupling", "program": "dft", "known_error": "In our tests on 56 compounds of Tl, Pb or Bi, HSE06 without spin–orbit coupling missed the measured gap by 0.5 eV on average, and was usually too wide."}, "notes": ["HSE06's band edges were sought on its k-mesh, at points where the ground state's bands lie at or near their edges, and where its own levels pointed to a narrower gap. So a place that symmetry doesn't fix is usually taken from those bands, and is only rough.", "The change that spin–orbit coupling makes to the gap is from HSE06 made self-consistent with it.", "In our tests on 16 gaps under 4 eV, HSE06 with the coupling was 0.2 eV narrower than measured on average, and it can be 1 eV narrower in an ionic crystal.", "Coordinates of k are in the reciprocal axes of the conventional cell.", "The remaining notes are on the crystal's structure and ground state.", "The ground state's two gaps alone don't show whether spin–orbit coupling has inverted the bands."], "caution": "The crystal's structure or ground state is in some doubt; see the notes after the results.", "values": {"band_gap_eV": 1.12, "gap_type": "indirect", "valence_top_at": "near k = (0.2, 0.01, 0.43)", "conduction_bottom_at": "near k = (0.41, 0, 0.07)", "least_direct_gap_eV": 1.19, "least_direct_gap_at": "near k = (0, 0, 0.44)", "band_gap_with_spin_orbit_eV": 0.71, "least_direct_gap_with_spin_orbit_eV": 0.78}, "structure": {"cell": {"a": 8.939, "b": 10.896, "c": 6.515}, "sites": [["Pb", "2a", 0, 0.1804, 0], ["Pb", "4b", 0.2262, 0.6602, 0.0023], ["Sn", "2a", 0, 0.8448, 0.514], ["Te", "2a", 0, 0.1789, 0.4941], ["Te", "2a", 0, 0.8781, 0.9784], ["Te", "4b", 0.2256, 0.6465, 0.493]], "relaxed_in": "r²SCAN+rVV10", "starting_structure": "a calculated one from the Alexandria database"}, "ground_state": {"method": "r²SCAN+rVV10", "program": "dft", "energy_above_hull_meV_per_atom": 155, "band_gap_eV": 0.85, "band_gap_with_spin_orbit_eV": 0.58, "magnetic_order": "none"}, "notes_on_the_results": {"notes": ["The remaining notes are on the crystal's structure and ground state.", "Another structure of this formula, one from the Materials Project in space group P4/mmm, lies 151 meV per atom below the crystal."]}, "run_times": {"this_property": ["HSE06 single point with band energies, 2 runs (16 atoms, bands at 11 k-points): 83 s (18 k-points) and 1.9 min (36 k-points) on 32 vCPUs (AMD EPYC).", "HSE06 single point with band energies (16 atoms, 8 k-points, bands at 9 k-points): 2.3 min on 16 vCPUs (AMD EPYC).", "HSE06+SOC single point with band energies (16 atoms, 18 k-points, bands at 5 k-points): 36 min on 8 vCPUs (AMD EPYC).", "Together these used 7.1 vCPU-hours."]}}